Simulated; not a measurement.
{"formula": "KBi4F13", "space_group": "I-4", "property": "refractive index and optical absorption", "method": {"name": "r²SCAN by independent particles, moved to HSE06's gap, without excitons, local fields, phonons or spin–orbit coupling", "program": "dft", "known_error": "In our tests on 54 crystals with direct gaps over 1.2 eV, it missed the refractive index measured below the gap by 3% on average, while Abbe numbers were about a quarter too high, and absorption near the edge was often only half the measured."}, "notes": ["If p, d or f levels of Bi form a band edge, spin–orbit coupling mixes them, which can brighten a weak or forbidden transition, though not one that parity forbids, and can shrink the spread between polarisations.", "The onsets share the error of HSE06's gap. In our tests on 56 compounds of Tl, Pb or Bi, HSE06 without spin–orbit coupling missed the measured gap by 0.5 eV on average, and was usually too wide.", "Coordinates of k are in the reciprocal axes of the conventional cell.", "The remaining notes are on the crystal's structure and ground state.", "Without spin–orbit coupling, the gap in r²SCAN of a compound of Pb, Bi or Po can be far wider than the real one, as it is in PbTe and Bi₂Te₃.", "With spin–orbit coupling a gap in r²SCAN is usually too narrow, so it needn't be nearer the real one than the gap without."], "caution": "Some of these results are doubtful; see the notes after them.", "values": {"refractive_index_at_long_wavelengths": 1.75, "electronic_permittivity": 3.06, "refractive_index_at_589_nm": 1.77, "refractive_index_at_589_nm_by_polarisation": {"across c": 1.77, "along c": 1.78}, "birefringence_at_long_wavelengths": 0.002, "birefringence_at_589_nm": 0.003, "abbe_number": 45, "onset_of_direct_absorption_at_1_per_μm_eV": 6.81, "onset_above_band_gap_eV": 0.21, "onset_of_direct_absorption_at_10_per_μm_eV": 7.01, "direct_absorption_at_589_nm_per_μm": 0, "efficiency_of_an_ideal_solar_cell_0.5_μm_thick_by_direct_absorption_percent": 0.0}, "structure": {"cell": {"a": 9.131, "c": 6.227}, "sites": [["K", "2a", 0, 0, 0], ["Bi", "8g", 0.0552, 0.2998, 0.5072], ["F", "2c", 0, 0.5, 0.25], ["F", "8g", 0.0636, 0.3579, 0.893], ["F", "8g", 0.0879, 0.8561, 0.6723], ["F", "8g", 0.118, 0.7664, 0.2759]], "relaxed_in": "r²SCAN", "starting_structure": "a guess, made by putting other elements into another crystal's structure, and relaxing or resizing it with learned potentials"}, "ground_state": {"method": "r²SCAN", "program": "dft", "energy_above_hull_meV_per_atom": 0, "magnetic_order": "none"}, "notes_on_the_results": {"notes": ["Every transition is moved up by 0.90 eV, which makes the least direct gap 6.81 eV, as in HSE06. The band gap in HSE06 is 6.60 eV, and without phonons nothing is absorbed between the two.", "The transition across r²SCAN's least direct gap, at a point near k = (0, 0, 0.54), is weak: its Kane energy 2|p|²/m is 0.22 eV, as a mean over polarisations (0.00 across c and 0.65 along c). The first transition at that point whose mean Kane energy is 1 eV or more lies 0.49 eV higher.", "Some polarisation reaches 1 per μm at 6.81 eV, and at 6.92 eV all of them do, a spread of 0.12 eV. By axis, it is first reached at 6.92 eV across c and 6.81 eV along c.", "Up to 14 eV, the mean ε₂, smoothed by 0.1 eV, has peaks of 5.3 at 7.6 eV and 5.7 at 8.7 eV.", "Spin–orbit coupling, which is left out, narrows the least direct gap by 0.80 eV, and may move the onsets by as much."]}, "run_times": {"this_property": ["HSE06 single point with band energies (18 atoms, 3×3×3 k-mesh, bands at 6 k-points): 50 s on 16 vCPUs (Intel Xeon).", "r²SCAN single point with independent-particle optics (18 atoms, 81 k-points, 140 bands, k·p interpolation between the k-points): 97 s on 4 vCPUs (Intel Xeon).", "r²SCAN single point with independent-particle optics (18 atoms, 81 k-points, 1 k-point for the optics, 38 empty bands): 70 s on 4 vCPUs (Intel Xeon).", "Together these used 24 vCPU-minutes."]}}